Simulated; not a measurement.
{"material": "amorphous Al₄₀Si₃₀Y₃₀ oxynitride with 12% N", "nominal_atomic_percent": {"Al": 15.65, "N": 7.31, "O": 53.58, "Si": 11.73, "Y": 11.73}, "how_its_cells_were_made": "The learned potential PET-MAD-S 1.6 cooled 6 melts of about 100 atoms (starting temperature 3700 to 4200 K) at 81 to 93 K/ps, with its pressure corrected to DFT's, to 45% of their starting temperature, and then to 300 K in a few ps. VASP, in r²SCAN+rVV10 without spin, then relaxed each glass's atoms and volume at 0 K. Springs kept the hot anions from pairing. So fast a quench leaves more disorder than a real glass has, and the composition may really crystallise or unmix.", "cell": "Number 6 of 6. One cell's values scatter about the glass's.", "atoms_in_the_cell": {"Al": 16, "N": 7, "O": 54, "Si": 12, "Y": 11}, "structure": {"method": "A learned potential's quench, last relaxed in r²SCAN+rVV10 by our DFT code.", "cubic_cell_side_angstrom": 10.79, "positions_angstrom": {"Al": [[9.79, 1.44, 6.74], [0.91, 1.33, 1.43], [4.56, 6.85, 7.77], [0.24, 10.55, 4.01], [8.64, 3.64, 7.42], [7.28, 9.31, 5.05], [2.87, 2.99, 6.61], [2.73, 0.28, 7.83], [3.0, 3.65, 1.41], [5.35, 4.58, 5.3], [3.03, 9.1, 9.54], [6.9, 9.17, 7.95], [8.49, 5.21, 5.02], [6.39, 6.6, 3.72], [9.56, 7.82, 4.16], [9.39, 9.35, 1.52]], "N": [[3.77, 8.39, 0.3], [6.57, 10.03, 9.56], [8.11, 2.15, 10.66], [8.51, 6.39, 3.51], [6.57, 1.74, 2.2], [6.25, 3.16, 4.45], [2.73, 7.71, 3.65]], "O": [[7.32, 0.06, 4.02], [3.27, 7.66, 8.57], [10.78, 1.9, 10.73], [6.03, 3.95, 0.43], [9.68, 6.7, 9.53], [3.45, 0.26, 6.21], [6.09, 7.63, 7.68], [2.21, 0.29, 1.04], [9.9, 0.11, 7.83], [1.48, 3.0, 1.94], [5.41, 1.6, 10.55], [6.0, 6.4, 1.9], [5.42, 10.02, 2.07], [8.12, 5.2, 1.07], [8.96, 5.26, 6.72], [10.07, 9.15, 3.11], [2.44, 2.01, 8.01], [10.21, 0.87, 5.16], [8.82, 8.56, 5.53], [4.53, 1.12, 4.06], [6.66, 10.1, 6.49], [6.77, 5.65, 5.28], [3.96, 10.61, 9.08], [3.15, 3.75, 10.46], [8.53, 8.62, 8.26], [10.51, 0.82, 2.63], [10.01, 4.21, 10.28], [0.21, 6.8, 4.19], [2.07, 0.02, 3.85], [7.89, 10.31, 1.45], [2.32, 5.17, 4.55], [4.55, 5.47, 8.83], [9.6, 3.93, 4.49], [4.59, 3.42, 6.56], [1.64, 7.07, 6.27], [10.43, 6.07, 1.36], [10.21, 9.75, 0.09], [4.74, 5.67, 3.89], [9.6, 3.27, 1.97], [10.22, 2.86, 7.76], [0.71, 9.15, 5.23], [6.36, 8.27, 4.06], [2.0, 4.47, 7.1], [7.26, 4.15, 8.4], [2.35, 2.34, 5.1], [6.49, 6.49, 10.25], [1.25, 5.62, 10.0], [4.06, 6.01, 6.29], [1.7, 9.79, 8.44], [2.81, 5.42, 1.97], [5.65, 1.46, 8.1], [4.27, 3.13, 2.39], [8.44, 7.84, 1.26], [8.18, 2.19, 6.4]], "Si": [[6.59, 5.48, 0.7], [10.52, 5.77, 10.47], [2.47, 5.68, 6.15], [1.44, 7.77, 4.74], [3.03, 0.92, 4.77], [3.24, 6.1, 3.42], [9.51, 2.9, 0.39], [5.36, 2.42, 3.28], [6.63, 2.35, 0.6], [8.85, 6.41, 1.86], [6.75, 0.05, 2.46], [5.46, 0.45, 9.35]], "Y": [[0.37, 4.55, 3.12], [6.11, 8.51, 0.54], [10.52, 8.92, 7.41], [8.82, 2.05, 3.72], [6.07, 1.41, 6.0], [3.29, 6.23, 10.42], [1.16, 3.39, 9.22], [3.24, 9.61, 2.12], [8.89, 0.08, 9.79], [5.21, 3.51, 8.95], [7.86, 6.38, 8.38]]}}, "density": {"method": "The volume that VASP's r²SCAN+rVV10 gave after the learned potential's quench.", "known_error": "It was 4% from the measured density (root mean square) in 45 oxide glasses and dense films.", "g_per_cm3": 3.58}, "thermal_conductivity": {"method": "Calculated by the harmonic theory of Allen and Feldman, in r²SCAN+rVV10 without spin, by our plane-wave PAW DFT code. That relaxed the cell's atoms again at its volume, to 0.003 eV/Å, and found its force constants by perturbation theory, at 500 eV and Γ. They were interpolated to 4×4×4 wavevectors, with the long-ranged forces of the Born charges. A mode's diffusivity sums its couplings to the others by the heat flux, and we gave that sum's delta function a Gaussian's standard deviation of 1.4 meV, which is four spacings of the lower half of the modes. The modes have Bose–Einstein statistics, and the structure is frozen at every temperature. Anharmonicity, the long free paths of sound waves, any electrons' heat and a film's interfaces are left out.", "known_error": "It usually reads low, and it failed its check on films. For about 55 bulk oxide glasses at room temperature, it gave a median 0.8 of the measured value, and 0.65 to 1.1 for eight in ten. About a quarter of those were measured as diffusivities, which we multiplied by our own heat capacities. For 19 oxide and nitride films the median was 0.8 too, but that range was 0.5 to 1.6, and it predicted the changes between one laboratory's films no better than assuming none. In–Zn and In–Ga–Zn oxides read 0.45 to 0.75, and no oxide of Hf or Zr could be checked. Other temperatures are nearly unchecked, and the cold values can be much lower still, as Si₃N₄'s was at 100 K.", "at_300_k_w_per_m_k": 0.882, "along_x_y_and_z_at_300_k_w_per_m_k": [0.824, 1.01, 0.816], "by_temperature_w_per_m_k": {"100 K": 0.421, "150 K": 0.599, "200 K": 0.725, "250 K": 0.816, "300 K": 0.882, "400 K": 0.968, "500 K": 1.02, "600 K": 1.05}}, "dielectric_response": {"method": "Perturbation theory in r²SCAN+rVV10 by our DFT code, on a shifted 2×2×2 mesh, with the ions' part from the harmonic modes at Γ. One soft mode can dominate that part in a cell.", "known_error": "These weren't themselves checked against measurements. In 356 oxide cells both constants were a median 2% above those of a method in VASP, whose static constant erred by about 25% against measured oxides. That one was 1.6 to 1.8 times too high for five of nine films with much La or Zr, and only 0.4 to 0.6 of the four highest measured constants, those of Nb₂O₅, SrTa₂O₆, LaLuO₃ and a bismuth borate.", "electronic_dielectric_constant": 3.13, "static_dielectric_constant": 9.71, "mean_born_charges_e": {"Al": 2.69, "N": -2.24, "O": -1.94, "Si": 3.13, "Y": 3.61}}, "run_times": ["r²SCAN+rVV10 relaxation, perturbation theory with a field and Allen–Feldman sums in our DFT code (100 atoms): 406 s on 16 vCPUs (AMD EPYC)."]}